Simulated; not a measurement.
{"formula": "K3AcNp2Se6", "space_group": "C2/m", "property": "Bader charges", "method": {"name": "r²SCAN+rVV10, with Bader's analysis of the density", "program": "our DFT code", "known_error": "In our tests on over 100 crystals, our DFT code's and VASP's mean charges of an element differed by 0.01 e in the median, and by about 0.3 e at most, in perchlorates, where our DFT code's match a calculation with all the electrons."}, "notes": ["Sites are numbered by element in the order of the structure's list, and are given only where an element's atoms differ by 0.05 e or more.", "A Bader charge is not an oxidation state: in a salt it's usually smaller, and in an alloy it also counts how the atoms share the space.", "Our own script averages the atoms' charges, and gives any maximum of the density on a bond between two like atoms of a non-metal or metalloid to those atoms.", "The values leave out spin–orbit coupling.", "The remaining notes are on the crystal's structure and ground state.", "A partly filled 5f shell has several states in r²SCAN, and a calculation can end in one that is up to 0.1 eV per atom above the lowest, with another gap and another ranking of the magnetic orders.", "The ground state's moments on neptunium are the spins alone, without the orbital moments that spin–orbit coupling brings. The real moments on neptunium, and their order, may be quite different, or they may vanish.", "r²SCAN puts the filled 5f levels of neptunium too high and the empty ones too low, so the real gap may be much wider than r²SCAN's.", "With spin–orbit coupling a gap in r²SCAN+rVV10 is usually too narrow, so it needn't be nearer the real one than the gap without.", "r²SCAN+rVV10 can choose the wrong magnetic order, or give one to a crystal that really has none."], "structure": {"cell": {"a": 19.721, "b": 4.384, "c": 9.122, "beta": 106.2}, "sites": [["K", "2a", 0, 0, 0], ["K", "4i", 0.3344, 0, 0.6677], ["Ac", "2c", 0, 0, 0.5], ["Np", "4i", 0.3311, 0, 0.163], ["Se", "4i", 0.1635, 0, 0.6111], ["Se", "4i", 0.1753, 0, 0.0615], ["Se", "4i", 0.4888, 0, 0.2562]], "relaxed_in": "r²SCAN+rVV10", "starting_structure": "a calculated one from the Alexandria database"}, "values": {"mean_charges_e": {"K": 0.8, "Ac": 1.98, "Np": 1.81, "Se": -1.33}, "charges_of_unlike_sites_e": {"Se1": -1.34, "Se2": -1.3, "Se3": -1.37}, "mean_basin_volumes_Å3": {"K": 21.8, "Ac": 25.6, "Np": 22.8, "Se": 40.4}}, "ground_state": {"method": "r²SCAN+rVV10", "program": "our DFT code", "energy_above_hull_meV_per_atom": 7, "magnetic_order": "ferromagnetic"}, "run_times": {"this_property": ["Our DFT code, r²SCAN+rVV10 single point with Bader charges (12 atoms, 120 k-points, spin-polarised): 2.0 min on 16 vCPUs (Intel Xeon)."]}}